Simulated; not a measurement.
{"series": "Loss of X from ZrCpX3 as a radical, in the gas", "what_changes": "the ligand X", "about": "These values are gathered from the members' own records, and the series may have further members that aren't given here. A pair of members is compared in the methods that have both. The methods disagree on it if two put it in opposite orders, each by more than any stated margin, and it's otherwise too close to tell if one is within that margin. Signs are counted likewise. A percentage is null where the mean size is within the margin. Agreement between methods doesn't show that they're right.", "quantities": [{"quantity": "the reaction's enthalpy at 298 K, in kJ/mol", "methods_and_checks": ["Single points, in Gaussian bases, on PBE0-D3(BJ) structures, with shared vibrational and spin–orbit terms. CCSD(T) is in a triple-zeta basis, with MP2's correction to quadruple zeta. A member may never have been made. The check that follows covers only the members that are marked as within it. On 30 measured transition metals' bond enthalpies (nearly all to F, Cl or methyl, and none of them to Zr or Hf), ωB97M-V is off by a mean of 18 kJ/mol (4.8%), and passes the marks that were set beforehand."], "members": [{"member": "ZrCpH3 (X = H)", "ωB97M-V": 307.3, "PBE0-D3(BJ)": 293.9, "r²SCAN-D4": 298.0, "ωB97M(2)": 306.5, "CCSD(T)": 309.9}, {"member": "ZrCpMe3 (X = Me)", "ωB97M-V": 304.2, "PBE0-D3(BJ)": 293.3, "r²SCAN-D4": 282.9, "ωB97M(2)": 304.1, "CCSD(T)": 301.6}, {"member": "ZrCpF3 (X = F)", "ωB97M-V": 625.2, "PBE0-D3(BJ)": 610.4, "r²SCAN-D4": 626.0, "ωB97M(2)": 623.2, "CCSD(T)": 622.7}, {"member": "ZrCpCl3 (X = Cl)", "ωB97M-V": 457.5, "PBE0-D3(BJ)": 455.6, "r²SCAN-D4": 462.3, "ωB97M(2)": 459.0, "CCSD(T)": 453.9}, {"member": "ZrCpBr3 (X = Br)", "ωB97M-V": 377.6, "PBE0-D3(BJ)": 387.7, "r²SCAN-D4": 393.5, "ωB97M(2)": 392.7, "CCSD(T)": 391.8}, {"member": "ZrCpI3 (X = I)", "ωB97M-V": 293.4, "PBE0-D3(BJ)": 310.5, "r²SCAN-D4": 308.7, "ωB97M(2)": 316.5, "CCSD(T)": 315.8}, {"member": "ZrCp(NH2)3 (X = NH2, amido)", "ωB97M-V": 395.4, "PBE0-D3(BJ)": 382.2, "r²SCAN-D4": 379.1, "ωB97M(2)": 398.7, "CCSD(T)": 393.9}, {"member": "ZrCp(NMe2)3 (X = NMe2, dimethylamido)", "ωB97M-V": 346.3, "PBE0-D3(BJ)": 333.1, "r²SCAN-D4": 325.3, "ωB97M(2)": 354.0}, {"member": "ZrCp(NEtMe)3 (X = NEtMe, ethylmethylamido)", "ωB97M-V": 340.6, "PBE0-D3(BJ)": 326.0, "r²SCAN-D4": 317.2, "ωB97M(2)": 348.5}, {"member": "ZrCp(NEt2)3 (X = NEt2, diethylamido)", "ωB97M-V": 339.4, "PBE0-D3(BJ)": 321.6, "r²SCAN-D4": 312.4, "ωB97M(2)": 346.0}, {"member": "ZrCp(OH)3 (X = OH, hydroxo)", "ωB97M-V": 489.5, "PBE0-D3(BJ)": 475.3, "r²SCAN-D4": 481.1, "ωB97M(2)": 490.6, "CCSD(T)": 488.1}, {"member": "ZrCp(OMe)3 (X = OMe, methoxo)", "ωB97M-V": 439.5, "PBE0-D3(BJ)": 422.9, "r²SCAN-D4": 422.6, "ωB97M(2)": 444.8, "CCSD(T)": 447.9}, {"member": "ZrCp(OEt)3 (X = OEt, ethoxo)", "ωB97M-V": 441.0, "PBE0-D3(BJ)": 424.0, "r²SCAN-D4": 423.4, "ωB97M(2)": 447.1, "CCSD(T)": 451.1}, {"member": "ZrCp(OiPr)3 (X = OiPr, isopropoxo)", "ωB97M-V": 451.0, "PBE0-D3(BJ)": 433.9, "r²SCAN-D4": 431.6, "ωB97M(2)": 455.9}, {"member": "ZrCp(OtBu)3 (X = OtBu, tert-butoxo)", "ωB97M-V": 454.7, "PBE0-D3(BJ)": 436.3, "r²SCAN-D4": 432.3, "ωB97M(2)": 458.6}], "agreement": {"margin": 4.0, "all methods": {"on_each_member's_sign": {"agree": 15, "disagree": 0}, "on_each_pair's_order": {"agree": 94, "disagree": 3, "too_close_to_tell": 8}}, "PBE0-D3(BJ) against ωB97M-V": {"on_each_member's_sign": {"agree": 15, "disagree": 0}, "on_each_pair's_order": {"agree": 97, "disagree": 3, "too_close_to_tell": 5}, "mean_difference": -10.4, "mean_absolute_difference_as_percent_of_the_mean_size": 3.5, "mean_absolute_difference_in_changes_between_members_as_percent_of_their_mean_size": 10.2}, "r²SCAN-D4 against ωB97M-V": {"on_each_member's_sign": {"agree": 15, "disagree": 0}, "on_each_pair's_order": {"agree": 96, "disagree": 3, "too_close_to_tell": 6}, "mean_difference": -11.1, "mean_absolute_difference_as_percent_of_the_mean_size": 4.0, "mean_absolute_difference_in_changes_between_members_as_percent_of_their_mean_size": 15.6}, "ωB97M(2) against ωB97M-V": {"on_each_member's_sign": {"agree": 15, "disagree": 0}, "on_each_pair's_order": {"agree": 97, "disagree": 2, "too_close_to_tell": 6}, "mean_difference": 5.57, "mean_absolute_difference_as_percent_of_the_mean_size": 1.5, "mean_absolute_difference_in_changes_between_members_as_percent_of_their_mean_size": 6.9}, "CCSD(T) against ωB97M-V": {"on_each_member's_sign": {"agree": 10, "disagree": 0}, "on_each_pair's_order": {"agree": 39, "disagree": 2, "too_close_to_tell": 4}, "mean_difference": 4.61, "mean_absolute_difference_as_percent_of_the_mean_size": 1.7, "mean_absolute_difference_in_changes_between_members_as_percent_of_their_mean_size": 8.5}}}, {"quantity": "the length of the bond that breaks, in Å", "methods_and_checks": ["Relaxed in PBE0-D3(BJ), in the DFT code. On 33 measured gas-phase bond lengths, PBE0-D3(BJ) is off by a mean of 0.009 Å (0.5%), and passes the marks that were set beforehand."], "members": [{"member": "ZrCpH3 (X = H)", "PBE0-D3(BJ)": 1.865}, {"member": "ZrCpMe3 (X = Me)", "PBE0-D3(BJ)": 2.234}, {"member": "ZrCpF3 (X = F)", "PBE0-D3(BJ)": 1.911}, {"member": "ZrCpCl3 (X = Cl)", "PBE0-D3(BJ)": 2.355}, {"member": "ZrCpBr3 (X = Br)", "PBE0-D3(BJ)": 2.506}, {"member": "ZrCpI3 (X = I)", "PBE0-D3(BJ)": 2.725}, {"member": "ZrCp(NH2)3 (X = NH2, amido)", "PBE0-D3(BJ)": 2.055}, {"member": "ZrCp(NMe2)3 (X = NMe2, dimethylamido)", "PBE0-D3(BJ)": 2.066}, {"member": "ZrCp(NEtMe)3 (X = NEtMe, ethylmethylamido)", "PBE0-D3(BJ)": 2.071}, {"member": "ZrCp(NEt2)3 (X = NEt2, diethylamido)", "PBE0-D3(BJ)": 2.086}, {"member": "ZrCp(OH)3 (X = OH, hydroxo)", "PBE0-D3(BJ)": 1.945}, {"member": "ZrCp(OMe)3 (X = OMe, methoxo)", "PBE0-D3(BJ)": 1.936}, {"member": "ZrCp(OEt)3 (X = OEt, ethoxo)", "PBE0-D3(BJ)": 1.937}, {"member": "ZrCp(OiPr)3 (X = OiPr, isopropoxo)", "PBE0-D3(BJ)": 1.935}, {"member": "ZrCp(OtBu)3 (X = OtBu, tert-butoxo)", "PBE0-D3(BJ)": 1.928}]}]}